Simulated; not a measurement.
{"formula": "Ca3AuSb", "space_group": "P2_1/m", "property": "plasma frequency and Fermi velocity", "method": {"name": "r²SCAN+rVV10", "program": "The DFT code and BoltzTraP2 26.3.1", "known_error": "In our tests on 28 metals, its plasma frequencies missed the measured ones by 13% in the median and were mostly too high, most of all in the magnets Fe and FeSn, at 1.7 and 2.6 times the measured."}, "notes": ["BoltzTraP2 interpolated the bands from 550 irreducible k-points. The sums over the Fermi surface are at 300 K, without spin–orbit coupling. The plasma frequency is Drude's, unscreened. All electrons are taken to have one mean free path λ, which isn't calculated. Correlations that make electrons heavier are left out.", "These are the figures of the magnetic order that is given, and can change much with that order."], "caution": "The crystal's structure or ground state is in some doubt; see the notes after the results.", "values": {"plasma_frequency_eV": 2.02, "rms_fermi_velocity_1e5_m_per_s": 3.67, "resistivity_times_mean_free_path_1e-16_ohm_m2": 49.5, "lowest_plasma_frequency_eV": 1.41, "highest_plasma_frequency_eV": 2.79, "resistivity_times_mean_free_path_along_best_axis_1e-16_ohm_m2": 30.2, "resistivity_times_mean_free_path_along_worst_axis_1e-16_ohm_m2": 82.3, "spin_polarisation_of_current_percent": 12}, "structure": {"cell": {"a": 8.037, "b": 4.596, "c": 8.55, "beta": 112.86}, "sites": [["Ca", "2e", 0.0535, 0.25, 0.2263], ["Ca", "2e", 0.3293, 0.25, 0.9378], ["Ca", "2e", 0.655, 0.25, 0.4077], ["Au", "2e", 0.072, 0.25, 0.5951], ["Sb", "2e", 0.668, 0.25, 0.8063]], "relaxed_in": "r²SCAN+rVV10", "starting_structure": "a calculated one from the Alexandria database"}, "ground_state": {"method": "r²SCAN+rVV10", "program": "dft", "energy_above_hull_meV_per_atom": 96, "magnetic_order": "ferromagnetic", "kind_of_order_is_decided_in_this_method": false}, "notes_on_the_results": {"notes": ["The plasma frequency is 2.79 eV along b, 1.57 at 8° from the normal to the bc plane and 1.41 at 8° from c, with a root mean square of 2.02.", "The resistivity times λ is 30.2 × 10⁻¹⁶ Ω m² along b, 65.1 at 2° from the normal to the bc plane and 82.3 at 2° from c, with a harmonic mean of 49.5.", "The mean plasma frequency is 1.51 eV for the majority spin and 1.34 eV for the minority spin, which add in squares. In these sums the two spins have 0.23 and 0.11 states per eV and atom, with root-mean-square velocities of 3.34 and 4.26 × 10⁵ m/s. With one relaxation time, the current's spin polarisation is 12%, in favour of the majority spin.", "The remaining notes are on the crystal's structure and ground state.", "The magnetic order is undecided, since a rougher run with opposed spins, which are slight within the atomic spheres, ended near or below parallel spins and wasn't followed up. DFT often gives a metal weak moments that the real one lacks, so this one's may not be real."]}, "run_times": {"this_property": ["r²SCAN+rVV10 single point with band energies, 5 runs (10 atoms, 324 k-points, spin-polarised): from 45 s (bands at 78 k-points) to 72 s (bands at 200 k-points) on 16 vCPUs, summing to 4.4 min.", "BoltzTraP2, band interpolation and Boltzmann transport, 3 runs (10 atoms, 10 bands): from 2 s (78 irreducible k-points) to 4 s (550 irreducible k-points) on 4 vCPUs (AMD EPYC), summing to 9 s.", "Together these used 70 vCPU-minutes."]}}